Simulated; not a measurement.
{"formula": "Sr2Ti2As2OF2", "space_group": "I4/mmm", "property": "magnetic ground state among collinear orders", "method": {"name": "r²SCAN", "program": "dft", "known_error": "On insulators without a U in our tests, it told rightly whether a magnet has a net moment or is an antiferromagnet in 124 of 135, missed measured ordered moments by 0.4 μB on average, and gave an order to 9 of 22 that really have none."}, "notes": ["The moments are spins alone, and a site's is that within a sphere whose radius is about 0.4 of its atom's shortest bond."], "caution": "Some of these results are doubtful; see the notes after them.", "structure": {"cell": {"a": 4.048, "c": 19.505}, "sites": [["Sr", "4e", 0, 0, 0.1774], ["Ti", "4c", 0, 0.5, 0], ["As", "4e", 0, 0, 0.4081], ["O", "2a", 0, 0, 0], ["F", "4d", 0, 0.5, 0.25]], "relaxed_in": "r²SCAN", "starting_structure": "a calculated one from the Materials Project"}, "values": {"magnetic_order": "antiferromagnetic", "kind_of_order_is_decided_in_this_method": true, "net_moment_μB_per_formula_unit": 0.0, "site_moments_μB": {"Ti": [0.46, -0.46], "As": [0.04, -0.04, 0.0]}, "list_of_orders": [{"order": "the ground state's order (spins opposed in half of the Ti–Ti pairs at 2.87 Å, half at 4.05 Å and half at 9.73 Å)", "energy_meV_per_magnetic_atom": -17.8}, {"order": "parallel spins", "energy_meV_per_magnetic_atom": 0}, {"order": "spins opposed in none of the Ti–Ti pairs at 2.87 Å, none at 4.05 Å and all at 9.73 Å", "energy_meV_per_magnetic_atom": 0.5}, {"order": "no moments", "energy_meV_per_magnetic_atom": 29}]}, "ground_state": {"method": "r²SCAN", "program": "dft", "energy_above_hull_meV_per_atom": 0}, "notes_on_the_results": {"notes": ["By their coarse meshes of k-points, the list's energies can be several meV off.", "Spins are opposed in half of the Ti–Ti pairs at 2.86 Å and in half at 4.05 Å. The pairs that O bridges at over 140° are Ti–O–Ti at 4.05 Å (180°), all opposed.", "This is the lowest state found from ten collinear starts. The list's distances and energies, per Ti, are from rougher runs with fewer k-points, on the structure relaxed from parallel spins. With the two compared states relaxed and with the full k-points, this state lies 25 meV per Ti below parallel spins.", "In its magnetic order, a distortion shifts atoms by up to 0.03 Å, which is averaged out in the structure that is given.", "Without a U, the gap in r²SCAN of a compound with moments on an open d shell can be several times too narrow."]}}